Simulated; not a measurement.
{"formula": "LiPrO2", "space_group": "P2_1/c", "property": "orbital make-up of the electronic states", "method": {"name": "r²SCAN, with Löwdin's projections of the states", "program": "our DFT code", "known_error": "In our tests on 61 crystals, our DFT code and VASP agreed within 0.05 eV on a centre and 1 point on a share nine times in ten, but another choice of orbitals often changes a share by 10 to 60% of itself, and typically moves a centre by 0.1 eV, or by 0.3 for an early metal's d and 0.7 for a metal's p."}, "notes": ["Our DFT code projects the states on free atoms' orbitals, made orthogonal by Löwdin's method, and our own script averages over energy, so counts and shares are approximate.", "A shell's centre is the mean energy of the middle 80% of its filled states, over all its element's atoms, and its marks are the means around their 10% and 90% points. Its count includes its share of the bonds, so a formally empty shell has one too.", "What a shell has below the lowest energy that is counted, as in the 2s bands of N, O and F, is left out, so its count can be short.", "Energies are from the valence-band top, and states are counted down to −12 eV. A shell may have gaps between its marks, so its centre is a mean and needn't be a level. Weight in a distant band can pull a mark far out, and the centre too.", "The shares of the highest filled and the lowest empty state are means over any states that are degenerate with them. Those within 0.3 eV can differ, since a flatter band nearby can outweigh that state.", "The rest of the states lies in shells that aren't named, such as most elements' outer s, or in no orbital, as between the atoms. Most metals' empty p shells aren't projected on, so their neighbours' counts and shares take in part of that weight.", "The d shell of Pr is wide enough to take in part of the neighbours' states, so its weight in the filled states can be too high.", "The remaining notes are on the crystal's structure and ground state.", "Pr is calculated as trivalent, with its 4f electrons held in the core, so their moment and levels are left out. Its PAW file is pslibrary's, regenerated with an added f projector that was set by agreement with VASP.", "Pr's filled 4f level can really lie above the anions' bands, and narrow the gap greatly.", "The gap in r²SCAN is usually too narrow, unless a real 4f level lies inside it."], "caution": "The crystal's structure or ground state is in some doubt; see the notes after the results.", "values": {"filled_shells": {"Pr 5d": {"electrons_per_atom": 1.3, "centre_eV": -2.14, "lower_mark_eV": -2.9, "upper_mark_eV": -1.0}, "O 2p": {"electrons_per_atom": 5.0, "centre_eV": -1.52, "lower_mark_eV": -2.7, "upper_mark_eV": -0.5}}, "shares_within_0.3_eV_of_the_valence_band_top_percent": {"O 2p": 95, "Pr 5d": 2, "the rest": 3}, "shares_within_0.3_eV_of_the_conduction_band_bottom_percent": {"Pr 5d": 81, "O 2p": 15, "the rest": 4}, "shares_of_the_highest_filled_state_percent": {"O 2p": 96, "Pr 5d": 2, "the rest": 2}, "shares_of_the_lowest_empty_state_percent": {"Pr 5d": 85, "O 2p": 12, "the rest": 3}}, "structure": {"cell": {"a": 5.813, "b": 6.146, "c": 5.827, "beta": 102.26}, "sites": [["Li", "4e", 0.1638, 0.1418, 0.1888], ["Pr", "4e", 0.2989, 0.57, 0.1984], ["O", "4e", 0.0733, 0.6305, 0.7961], ["O", "4e", 0.4084, 0.2386, 0.9838]], "relaxed_in": "r²SCAN", "starting_structure": "a calculated one from the Materials Project"}, "ground_state": {"method": "r²SCAN", "program": "our DFT code", "energy_above_hull_meV_per_atom": 0, "magnetic_order_without_4f_moments": "none"}, "notes_on_the_results": {"notes": ["The remaining notes are on the crystal's structure and ground state.", "Learned potentials relaxed some other structures of this formula and put them higher, and DFT didn't calculate them, so one may still be lower."]}, "run_times": {"this_property": ["Our DFT code, r²SCAN single point with density of states (16 atoms, 100 k-points, 900-point k-mesh for the density of states): 26 s on 16 vCPUs (AMD EPYC)."]}}